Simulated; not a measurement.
{"formula": "K2MnU3O11", "space_group": "R-3c", "property": "electronic permittivity and Born charges", "method": {"name": "HSE06 perturbation theory, with the ions held, on the structure from r²SCAN+U (U = 1.7 eV on Mn and 1 eV on uranium), in its magnetic order", "program": "dft", "known_error": "In our tests of HSE06 on 15 magnetic insulators, beside four in which it gave no value or didn't finish, the electronic permittivity was typically 6% from the measured one, and no crystal's mean error was much over 10%, except in two compounds of Eu, whose values were 20 and 51% too high."}, "notes": ["The indices and the reflectance, at normal incidence, hold well below the gap and above the vibrations, and the polarisability is by Clausius and Mossotti's relation. A single permittivity is a mean over directions, and the single index and the reflectance follow from the mean electronic permittivity. The principal indices are listed lowest first, and the birefringence is their spread.", "Tensors have x along a and y in the plane of a and b, and a Born tensor is that of the atom at its site's listed position, with a row for each direction of the field. An element's sites are numbered in the structure's order.", "The structure's stability wasn't tested in HSE06.", "The values leave out spin–orbit coupling.", "The remaining notes are on the crystal's structure and ground state.", "In our tests on oxides of divalent Mn or Ni, the gap in r²SCAN with a U was mostly too narrow, by up to 1.8 eV.", "With spin–orbit coupling a gap in r²SCAN+U is usually too narrow, so it needn't be nearer the real one than the gap without.", "r²SCAN+U can choose the wrong magnetic order, or give one to a crystal that really has none."], "caution": "The crystal's structure or ground state is in some doubt; see the notes after the results.", "structure": {"cell": {"a": 6.841, "c": 36.893}, "sites": [["K", "12c", 0, 0, 0.1715], ["Mn", "6b", 0, 0, 0], ["U", "18e", 0.364, 0, 0.25], ["O", "12c", 0, 0, 0.0948], ["O", "18e", 0.7482, 0, 0.25], ["O", "36f", 0.0185, 0.2796, 0.5323]], "relaxed_in": "r²SCAN+U (U = 1.7 eV on Mn and 1 eV on uranium)", "starting_structure": "a measured one from the Crystallography Open Database"}, "values": {"electronic_permittivity": 4.28, "refractive_index": 2.07, "principal_refractive_indices": [1.961, 2.121, 2.121], "birefringence": 0.16, "reflectance_below_the_gap": 0.121, "electronic_polarisability_Å3_per_formula_unit": 31.1, "electronic_permittivity_tensor": [[4.5, 0, 0], [0, 4.5, 0], [0, 0, 3.85]], "born_charges_e": [{"site": "K", "mean": 1.26, "tensor": [[1.11, 0.01, 0], [-0.01, 1.11, 0], [0, 0, 1.54]]}, {"site": "Mn", "mean": 2.9, "tensor": [[2.49, 0.07, 0], [-0.07, 2.49, 0], [0, 0, 3.72]]}, {"site": "U", "mean": 6.68, "tensor": [[6.55, 0, 0], [0, 7.91, 0.28], [0, 0.48, 5.57]]}, {"site": "O1", "mean": -2.84, "tensor": [[-3.92, -0.18, 0], [0.18, -3.92, 0], [0, 0, -0.66]]}, {"site": "O2", "mean": -2.8, "tensor": [[-2.26, 0, 0], [0, -5.51, 0.09], [0, 0.02, -0.64]]}, {"site": "O3", "mean": -1.89, "tensor": [[-1.02, 0.16, 0.52], [0.1, -1.28, -0.65], [0.21, -0.6, -3.38]]}]}, "ground_state": {"method": "r²SCAN+U", "program": "dft", "energy_above_hull_meV_per_atom": 0, "magnetic_order": "ferromagnetic"}, "notes_on_the_results": {"notes": ["The remaining notes are on the crystal's structure and ground state.", "The ground state's band edges weren't searched for again with spin–orbit coupling, so its gap with that may be too wide."]}, "run_times": {"this_property": ["HSE06 single point (34 atoms, 16 k-points, spin-polarised): 4.9 min on 16 vCPUs (Intel Xeon).", "HSE06 DFPT permittivity and Born charges with their ground state (34 atoms, 16 k-points, spin-polarised): 26 min on 32 vCPUs (Intel Xeon).", "Together these used 15 vCPU-hours."]}}